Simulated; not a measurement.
{"formula": "La5Zn2Si", "space_group": "I4/mcm", "property": "electric field gradients and quadrupole couplings", "method": {"name": "r²SCAN", "program": "dft", "known_error": "In our tests on 74 crystals, 83 quadrupole couplings of various elements lay typically 10% from the measured ones, and within 25% four times in five, though small ones can be far off."}, "notes": ["The gradients are for atoms at rest. Vzz is the tensor's principal value of largest size. A coupling is the size of eQVzz/h, for the isotope's tabulated quadrupole moment Q (Stone, IAEA, INDC(NDS)-0833, 2021). A site's number counts its element's sites in the structure's order."], "caution": "Some of these results are doubtful; see the notes after them.", "structure": {"cell": {"a": 8.436, "c": 12.825}, "sites": [["La", "4c", 0, 0, 0], ["La", "16l", 0.1673, 0.6673, 0.1544], ["Zn", "8h", 0.3759, 0.8759, 0], ["Si", "4a", 0, 0, 0.25]], "relaxed_in": "r²SCAN", "starting_structure": "a guess, made by putting other elements into another crystal's structure, and relaxing or resizing it with learned potentials"}, "values": {"sites": {"La1": {"Vzz_1e21_V_per_m2": -10.4, "asymmetry": 0.0, "Vzz_axis": "along c (towards a neighbouring Si)", "isotope": "139La", "quadrupole_coupling_size_MHz": 51.9, "highest_NQR_line_MHz": 11.1}, "La2": {"Vzz_1e21_V_per_m2": 11.5, "asymmetry": 0.65, "Vzz_axis": "at 29° to its shortest bond (to La)", "isotope": "139La", "quadrupole_coupling_size_MHz": 57.5, "highest_NQR_line_MHz": 11.8}, "Zn": {"Vzz_1e21_V_per_m2": 1.85, "asymmetry": 0.12, "isotope": "67Zn", "quadrupole_coupling_size_MHz": 5.45, "highest_NQR_line_MHz": 1.63}, "Si": {"Vzz_1e21_V_per_m2": -3.02, "asymmetry": 0.0}}}, "ground_state": {"method": "r²SCAN", "program": "dft", "energy_above_hull_meV_per_atom": 36, "magnetic_order": "none"}, "notes_on_the_results": {"notes": ["At Zn and Si, a coarser mesh of k-points may change the gradient by up to a quarter, or by 0.04 × 10²¹ V/m² where it is small.", "The remaining notes are on the crystal's structure and ground state.", "No moments are counted, by the atomic spheres and the net moment, but the run that gives the ground state's energy is spin-polarised, which the real crystal may not be. Its spin density's absolute value adds up to 0.07 μB per atom. Other results here may be for a state without spin."]}, "run_times": {"this_property": ["r²SCAN single point with electric field gradients (16 atoms, 432 k-points): 15 s on 16 vCPUs (AMD EPYC).", "r²SCAN single point with electric field gradients (16 atoms, 200 k-points): 28 s on 4 vCPUs (AMD EPYC).", "Together these used 5.9 vCPU-minutes."]}}